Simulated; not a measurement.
{"formula": "AlSe", "space_group": "C2/m", "property": "effective masses", "method": {"name": "r²SCAN+rVV10 without spin–orbit coupling or phonons, as the bare bands' conductivity masses, averaged over each edge's carriers at 300 K", "program": "The DFT code and BoltzTraP2 26.3.1", "known_error": "In our tests against HSE06 with spin–orbit coupling, r²SCAN's mean masses were 8% off for the electrons of 12 semiconductors and 13% off for the holes of nine, which were mostly too light."}, "notes": ["The layers lie in the ab plane.", "A carrier's mass is the harmonic mean over directions.", "The distance to the next band is the least at one k-point, among the states within 0.1 eV of the edge.", "Coordinates of k are in the reciprocal axes of the conventional cell.", "The remaining notes are on the crystal's structure and ground state.", "The gap in r²SCAN+rVV10 is typically 20 to 30% too narrow, by our tests."], "caution": "The crystal's structure or ground state is in some doubt; see the notes after the results.", "values": {"electron_mass_mₑ": 0.48, "electron_masses_by_direction_mₑ": {"at 2° from the normal to the bc plane": 0.38, "along b": 0.44, "at 2° from c": 0.72}, "electron_mass_within_layers_mₑ": 0.42, "electron_density_of_states_mass_mₑ": 0.78, "effective_density_of_conduction_states_at_300_K_per_cm3": 1.7e+19, "conduction_bottom_at": "near k = (0.05, 0, 0.24)", "distance_to_the_next_conduction_band_eV": 1.02, "hole_mass_mₑ": 0.48, "hole_masses_by_direction_mₑ": {"at 20° from a": 0.19, "along b": 1.8, "at 20° from the normal to the ab plane": 2.0}, "hole_mass_within_layers_mₑ": 0.38, "hole_density_of_states_mass_mₑ": 0.88, "effective_density_of_valence_states_at_300_K_per_cm3": 2.1e+19, "valence_top_at": "zone-boundary point k = (1, 0, 0)", "distance_to_the_next_valence_band_eV": 1.42}, "structure": {"cell": {"a": 10.19, "b": 3.758, "c": 5.689, "beta": 105.99}, "sites": [["Al", "4i", 0.1154, 0, 0.4487], ["Se", "4i", 0.33, 0, 0.7854]], "relaxed_in": "r²SCAN+rVV10", "starting_structure": "a calculated one from the Alexandria database"}, "ground_state": {"method": "r²SCAN+rVV10", "program": "dft", "energy_above_hull_meV_per_atom": 71, "magnetic_order": "none"}, "notes_on_the_results": {"notes": ["The remaining notes are on the crystal's structure and ground state.", "The crystal's relaxation moved far from the starting structure.", "Another structure of this formula, one built by analogy with a form of GaSe, in space group R3m, lies 59 meV per atom below the crystal."]}, "run_times": {"this_property": ["r²SCAN+rVV10 single point with band energies, 5 runs (4 atoms, 100 k-points): from 8 s (bands at 256 k-points) to 12 s (bands at 320 k-points) on 4 vCPUs (AMD EPYC), summing to 52 s.", "BoltzTraP2, band interpolation and Boltzmann transport (4 atoms, 2 bands, 680 irreducible k-points): 9 s on 4 vCPUs (AMD EPYC).", "Together these used 4.1 vCPU-minutes."]}}